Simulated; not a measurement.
{"formula": "ZnSb2O6", "space_group": "P4_2/mnm", "property": "point defect", "of": {"defect": "Li on Zn's site"}, "method": {"name": "HSE06 supercell at one k-point, with the atoms held where r²SCAN left them after a search in PBEsol, and corrected for its size", "program": "VASP 6.6.1, with our DFT code for the band gap and the permittivities, and pydefect 0.10.1 for the correction", "known_error": "Only two deep acceptors' levels were checked, which were 0.06 and 0.13 eV deeper than measured; it binds localised holes less deeply than our study in r²SCAN, by up to 2 eV in the widest gaps."}, "notes": ["Charges from +1 to −1 were calculated, in a supercell of 90 atoms whose images lie 10.4 Å apart. There, at one mean-value k-point, away from Γ, VASP relaxed eight defect structures with PBEsol, and then, with r²SCAN, the best at each charge that the defect held. A relaxation stops, often at its first step in the second functional, once it is predicted to gain under 4 meV more in the first or 8 meV in the second, and that gain is counted. One that runs out of steps may have up to 50 meV left. The size correction (after Kumagai and Oba) uses a static permittivity of 10.0 to 12.6 by axis.", "Only the nearest neighbours are listed, so longer bonds may be left out.", "The remaining notes are on the crystal's structure and ground state.", "The gap of an oxide of Zn, Cd, In or tetravalent Sn in r²SCAN is often half the real one."], "caution": "Some of these results are doubtful; see the notes after them.", "structure": {"cell": {"a": 4.682, "c": 9.294}, "sites": [["Zn", "2a", 0, 0, 0], ["Sb", "4e", 0, 0, 0.3322], ["O", "4f", 0.3111, 0.3111, 0], ["O", "8j", 0.3007, 0.3007, 0.3267]], "relaxed_in": "r²SCAN", "starting_structure": "a measured one from the Crystallography Open Database"}, "values": {"host_band_gap_eV": 2.77, "stable_charges": [0, -1], "further_charges_may_be_stable": true, "transition_levels": [{"charges": "0/-1", "above_valence_band_eV": 0.35, "below_conduction_band_eV": 2.42}]}, "ground_state": {"method": "r²SCAN", "program": "our DFT code", "energy_above_hull_meV_per_atom": 0, "magnetic_order": "none"}, "notes_on_the_results": {"notes": ["VASP then ran HSE06 on two of the defect's structures and on the perfect cell, with the atoms held. Those are the states that were stable in r²SCAN or might become so, and the hybrid hasn't tested any other charge. The valence-band top is the perfect cell's highest level, moved by r²SCAN's step from its k-point to the true top, and the gap of 2.8 eV is HSE06's by our DFT code. These values leave out spin–orbit coupling, which hardly changes the ground state's gap.", "As the Fermi level rises through the gap, the defect's charge goes from 0 to −1. (0/−1) lies 0.35 eV above the valence-band top and 2.42 eV below the conduction-band bottom. No positive state was found to be stable in the gap (but no starting structure put a second hole into the first one's distortion).", "Counting from the valence-band top, the study from r²SCAN's energies, in the same gap, has (0/−1) at 0.57 eV. That study's energy at a charge of 0 isn't plain r²SCAN's, whose self-interaction tends to spread a carrier. The trapped hole's energy is taken from its orbital, as calculated in the same structure without that carrier.", "At a charge of −1, it has 6 O at 2.05 to 2.09 Å, where Zn had 6 O at 2.07 Å. At a charge of 0, with one unpaired electron and 74% of the atoms' spin on one O, it has 6 O at 1.96 to 2.14 Å, where Zn had 6 O at 2.07 Å.", "At a charge of 0, HSE06 leaves a force of 1.0 eV/Å, net of any in the perfect cell, on an atom, so that state might gain up to some tenths of an eV by relaxing. With self-interaction taken out, the study in r²SCAN traps a hole 0.57 eV from the valence-band top, at a charge of 0. Methods can differ by half an eV or more on such a carrier, even on one structure.", "HSE06 often makes so wide a gap too narrow, by a few tenths of an eV or, in the widest, by over 2 eV, so levels may lie further from one edge or both than is given, and one just inside the true gap may be missed."]}, "run_times": {"this_property": ["Our DFT code, r²SCAN single point (18 atoms, 75 k-points): 7 s on 4 vCPUs (Intel Xeon 6975P-C).", "Our DFT code, HSE06 single point with band energies (18 atoms, 75 k-points, bands at 2 k-points): 68 s on 16 vCPUs (AMD EPYC).", "Our DFT code, r²SCAN single point with band energies (18 atoms, 108 k-points, bands at 4 k-points): 11 s on 4 vCPUs (Intel Xeon Platinum 8488C).", "Our DFT code, r²SCAN DFPT Γ-point phonons, permittivity and Born charges with their ground state (18 atoms, 64 k-points, further k-points of its own for the field's response): 2.4 min on 4 vCPUs (AMD EPYC).", "pydefect, finite-size charge corrections, 12 runs: 2 to 4 s each on 4 vCPUs (AMD EPYC), summing to 33 s.", "Its runs, timed or not, include those on the perfect crystal, and the semilocal search for the defect's structures."]}}